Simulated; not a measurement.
{"formula": "Ca6Al7", "space_group": "R-3m", "property": "relaxed structure and formation energy", "method": {"name": "r²SCAN", "program": "dft", "known_error": "On alloys and other crystals with few anions or none in our tests, it missed measured formation enthalpies by 0.05 eV per atom and volumes by 1.5% on average. Its competing phases and elements may have used any of our builds. Put on one zero, their energies agreed within 0.13 meV per atom in nine of ten, but about one magnetic run in fifty ended in another state."}, "notes": ["A learned potential took the relaxation's first steps, and DFT finished it. No distortion of lower symmetry was looked for, except any that an order of spins or orbitals brings, so the crystal may be unstable against one.", "The hull is built from a list of measured and predicted phases of these elements, in the same method. Most of those were relaxed by a learned potential and then loosely by DFT, which in a few left the potential's cell as it was.", "The states at the Fermi level are averaged over about 0.1 eV.", "A label such as Ca1 counts that element's sites, in the structure's order.", "The formation energy is relative to fcc Ca and fcc Al.", "Our list of phases has no other structure of this formula, so none was compared."], "values": {"formation_energy_eV_per_atom": -0.213, "energy_above_hull_meV_per_atom": 94, "cohesive_energy_eV_per_atom": 3.11, "band_gap_eV": 0.0, "states_at_fermi_level_per_eV_per_atom": 0.54, "unenhanced_sommerfeld_coefficient_mJ_per_K2_per_mol_of_atoms": 1.28, "density_g_per_cm3": 2.24, "volume_Å3_per_atom": 24.44, "magnetic_order": "none", "dimensions_of_bonding": 3, "is_polar": false, "nearest_neighbours_Å": {"Al–Al": 2.87, "Ca–Ca": 3.18}, "neighbours": {"Ca1": "9 Ca (3 at 3.36, 3 at 3.73 and 3 at 3.85 Å) and 6 Al (3 at 3.42 and 3 at 3.65 Å)", "Ca2": "4 Ca (1 at 3.18 and 3 at 3.50 Å) and 12 Al (3 at 3.27, 3 at 3.39 and 6 at 3.43 Å)", "Ca3": "8 Ca at 3.18 to 3.85 Å and 6 Al at 3.21 Å", "Al1": "6 Al at 2.87 Å and 6 Ca at 3.39 Å [icosahedron]", "Al2": "5 Al (1 at 2.87, 2 at 2.89 and 2 at 2.92 Å) and 7 Ca at 3.21 to 3.65 Å [icosahedron]"}, "lowest_mixture_of_other_formulas": [{"formula": "Ca4Al5", "space_group": "P6_3/mmc", "share_of_atoms": 0.94, "formation_energy_eV_per_atom": -0.315, "structure_is_by_analogy": true}, {"formula": "Ca8Al3", "space_group": "P-1", "share_of_atoms": 0.06, "formation_energy_eV_per_atom": -0.185, "structure_is_from": "the Materials Project"}], "energy_above_that_mixture_meV_per_atom": 94}, "structure": {"cell": {"a": 5.809, "c": 32.613}, "sites": [["Ca", "6c", 0, 0, 0.1625], ["Ca", "6c", 0, 0, 0.3485], ["Ca", "6c", 0, 0, 0.4461], ["Al", "3a", 0, 0, 0], ["Al", "18h", 0.1674, 0.8326, 0.9288]], "relaxed_in": "r²SCAN", "before_relaxation": {"source": "a calculated one from the Alexandria database", "space_group": "R-3m", "cell": {"a": 5.872, "c": 32.05}, "sites": [["Ca", "6c", 0, 0, 0.1643], ["Ca", "6c", 0, 0, 0.3473], ["Ca", "6c", 0, 0, 0.4459], ["Al", "3a", 0, 0, 0], ["Al", "18h", 0.1665, 0.8335, 0.9276]]}}, "notes_on_the_results": {"notes": ["No lower state came from starting with parallel or opposed spins."]}, "run_times": {"relaxation_and_ground_state": ["The learned potential PET-MAD, first guess at the structure, which DFT may not use (13 atoms): 18 s on 4 vCPUs (AMD EPYC).", "r²SCAN single point, 10 runs (13 atoms): from 8 s (108 k-points, light settings) to 31 s (108 k-points, spin-polarised, light settings) on 4 vCPUs, summing to 3.3 min.", "r²SCAN single point (26 atoms, 64 k-points, spin-polarised, light settings): 9 s on 16 vCPUs (Intel Xeon).", "r²SCAN relaxation (13 atoms, 196 k-points, 5 steps): 10 s on 16 vCPUs (AMD EPYC).", "r²SCAN single point with band energies (13 atoms, 196 k-points, bands at 94 k-points): 9 s on 16 vCPUs (AMD EPYC).", "Together these used 22 vCPU-minutes."]}}